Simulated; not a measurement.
{"formula": "Y2CoNiZn", "space_group": "Imm2", "property": "magnetic ordering temperature, exchange couplings and magnons", "method": {"name": "r²SCAN linear response, with a classical Monte Carlo", "program": "The DFT code and UppASD 6.0.2"}, "notes": ["The spins are turned slightly, with all the electrons free to relax, and the energy is mapped on E = −Σ J e·e over pairs of unit vectors, so a positive J favours parallel spins.", "The model leaves out anisotropy, which can hold a collinear order against a small gain.", "The Curie–Weiss temperature is much rougher than an ordering temperature, and can have the wrong sign where couplings compete.", "A coupling's neighbours are the number of such pairs that an atom of its first site has, on average.", "The remaining notes are on the crystal's structure and ground state.", "r²SCAN puts the magnetic metals Cr, Fe and Co too low in energy beside many of their compounds, so one that has been made can seem unstable, most of all where that element is among its competing phases."], "caution": "Some of these results are doubtful; see the notes after them.", "values": {"neel_temperature_K": null, "mean_field_temperature_K": null, "curie_weiss_temperature_K": -48, "model_keeps_the_order": false, "magnon_bandwidth_meV": null, "mean_spins_with_what_they_induce_μB": {"Co": 0.84}, "chief_couplings": [{"pair": "Co–Co", "distance_Å": 4.24, "neighbours": 2, "spins": "parallel", "J_meV": 4.5}, {"pair": "Co–Co", "distance_Å": 5.31, "neighbours": 4, "spins": "parallel", "J_meV": -0.31}, {"pair": "Co–Co", "distance_Å": 5.31, "neighbours": 4, "spins": "opposed", "J_meV": 0.09}, {"pair": "Co–Co", "distance_Å": 5.34, "neighbours": 2, "spins": "opposed", "J_meV": -9.5}, {"pair": "Co–Co", "distance_Å": 6.82, "neighbours": 4, "spins": "opposed", "J_meV": 0.6}, {"pair": "Co–Co", "distance_Å": 8.0, "neighbours": 4, "spins": "parallel", "J_meV": 0.3}, {"pair": "Co–Co", "distance_Å": 8.0, "neighbours": 4, "spins": "opposed", "J_meV": 0.2}, {"pair": "Co–Co", "distance_Å": 8.13, "neighbours": 2, "spins": "opposed", "J_meV": -0.8}, {"pair": "Co–Co", "distance_Å": 12.71, "neighbours": 2, "spins": "parallel", "J_meV": 0.9}]}, "structure": {"cell": {"a": 4.237, "b": 8.135, "c": 5.339}, "sites": [["Y", "4d", 0, 0.2917, 0], ["Co", "2a", 0, 0, 0.2939], ["Ni", "2a", 0, 0, 0.7275], ["Zn", "2b", 0, 0.5, 0.5056]], "relaxed_in": "r²SCAN", "starting_structure": "a calculated one from the Open Quantum Materials Database"}, "ground_state": {"method": "r²SCAN", "program": "dft", "energy_above_hull_meV_per_atom": 41, "magnetic_order": "antiferromagnetic"}, "notes_on_the_results": {"notes": ["In this calculation it is a metal. The moments on Y (0.16 μB) and Ni (0.18 μB) count as induced, and not as spins. Induced moments are by Hirshfeld's partitioning.", "All of one atom's couplings add up to: Co +24.7 meV. In such a sum each counts as positive where it favours this order. The model fades them out between 12 and 24 Å, and each sum is of the faded ones, though the chief couplings are given whole. Pairs that the crystal's symmetry relates have different couplings in this order, which no Heisenberg model on a rigid lattice would give. The couplings are therefore averaged, and then add up to: Co +23.8 meV. In the model, parallel spins lie 18 meV per spin above this order, with the structure held.", "Cooled in UppASD, the model ends in a spiral or canted state, 1.3 meV per spin below this order. That gain is 10.1% of the cooled state's energy. In that state the Co–Co pairs at 8.13 Å that are opposed in this order have a mean cosine of +1.00, and the Co–Co pairs at 9.17 Å that are opposed in this order have a mean cosine of +1.00. That is for the averaged couplings. With those that were calculated, a small turn lowers this order's energy.", "In a classical Monte Carlo (UppASD) the cooled state orders at 56 K, against 102 K in mean field. Since that state isn't the collinear order that was calculated, neither of its temperatures is given as a value. Couplings from small turns may not hold so far from the calculated order, so they suggest only that turning some spins would lower it. In one direction its order has next to no stiffness, since its layers or chains are hardly coupled or since couplings cancel, and a lone layer or chain of such spins never quite orders. So the Monte Carlo's figure is only an estimate: the temperature at which the order spreads across the finite sample that was simulated, or across one of its layers. Whether and where the real crystal orders would depend on its anisotropy and on quantum fluctuations, which are left out.", "The response is on a k-mesh of 540 points, with a smearing of 0.1 eV.", "A metal's distant couplings converge slowly. In our test on 142 metals of up to 16 atoms, by the force theorem, a k-mesh 1.5 times as fine, with the couplings faded out by 36 Å, changed the mean-field temperature by a median 1%. It changed those stiffnesses and magnon speeds that we would give as values by a median 3%, and one in ten by over 14%, and it reversed the order's stability against small turns in 9 of the metals.", "The remaining notes are on the crystal's structure and ground state.", "Only some starts reach its moments, and DFT often gives such a metal moments that the real one lacks, so this one's may not be real.", "A non-collinear magnetic order, of which none was calculated, is likely to be lower."]}, "run_times": {"this_property": ["r²SCAN single point (10 atoms, 100 k-points, spin-polarised, light settings): 29 s on 4 vCPUs (AMD EPYC).", "r²SCAN single point with exchange couplings (10 atoms, 540 k-points, spin-polarised): 25 min on 16 vCPUs (Intel Xeon).", "UppASD, classical Heisenberg Monte Carlo temperature scan with the model's ground state (2 spins and 622 couplings per cell, supercells of some thousands of spins): 46 min on 2 vCPUs (Intel Xeon).", "Together these used 8.2 vCPU-hours."]}}